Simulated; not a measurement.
{"formula": "Pu2H5", "space_group": "I4_1/amd", "property": "band gap", "method": {"name": "HSE06, without phonons or spin–orbit coupling", "program": "dft", "known_error": "In our tests HSE06 closed several narrow gaps, of up to 0.3 eV, and an optical one of 0.75 eV. A zero can also be false where the real crystal has a lower symmetry."}, "notes": ["The run keeps the crystal's symmetry, so it could miss a gap that needs orbitals or charges to order.", "The remaining notes are on the crystal's structure and ground state.", "A partly filled 5f shell has several states in r²SCAN, and a calculation can end in one that is up to 0.1 eV per atom above the lowest, with another gap and another ranking of the magnetic orders. In our tests, r²SCAN's volumes for metals with moments on plutonium ran from 6% too small to 10% too large.", "The ground state's moments on plutonium are the spins alone, without the orbital moments that spin–orbit coupling brings. The real moments on plutonium, and their order, may be quite different, and in many such metals they vanish.", "DFT can miss strong correlation in the 5f bands of plutonium, so the real states at the Fermi level may be quite different.", "r²SCAN can give a metal moments that are too large, or that the real one lacks, and can choose the wrong order."], "caution": "The crystal's structure or ground state is in some doubt; see the notes after the results.", "values": {"band_gap_eV": 0.0}, "structure": {"origin_choice": 2, "cell": {"a": 5.34, "c": 10.636}, "sites": [["Pu", "8e", 0, 0.25, 0.1138], ["H", "4a", 0, 0.75, 0.125], ["H", "16f", 0.2783, 0, 0]], "relaxed_in": "r²SCAN", "starting_structure": "a calculated one, made by putting other elements into a structure from the Materials Project or the Crystallography Open Database and relaxing it with the learned potential PET-OMat"}, "ground_state": {"method": "r²SCAN", "program": "dft", "energy_above_hull_meV_per_atom": 8, "band_gap_eV": 0.0, "band_gap_with_spin_orbit_eV": 0.0, "magnetic_order": "antiferromagnetic"}, "notes_on_the_results": {"notes": ["The remaining notes are on the crystal's structure and ground state.", "In its magnetic order, a distortion shifts atoms by up to 0.01 Å, which is averaged out in the structure that is given."]}, "run_times": {"this_property": ["HSE06 single point with band energies (28 atoms, 75 k-points, bands at 7 k-points, spin-polarised): 13 min on 16 vCPUs (Intel Xeon).", "PBEsol+U single point, 3 runs (28 atoms, 8 k-points, spin-polarised): 18 to 23 s each on 4 vCPUs (Intel Xeon), summing to 60 s.", "PBEsol+U search for the lowest filling of the orbitals (28 atoms, 8 k-points, spin-polarised, light settings): 4.2 min on 4 vCPUs (Intel Xeon).", "HSE06 single point with band energies, with its SCF unconverged, 6 runs (28 atoms, 75 k-points, bands at 7 k-points, spin-polarised): 2.9 to 6.2 min each on 32 vCPUs (Intel Xeon), summing to 26 min.", "Together these used 18 vCPU-hours."]}}